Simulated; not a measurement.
{"formula": "CaAu2", "space_group": "Imma", "property": "surface energy and work function", "of": {"face": "(0 1 1)", "termination": "CaAu, with Au at 0.94 Å beneath it as cut"}, "method": {"name": "r²SCAN on a slab", "program": "dft", "known_error": "In our r²SCAN tests, work functions were 0.2 eV too low on average and up to 0.7 (37 faces of 16 crystals), and five elements' mean surface energies within 21% of measurement; compounds' are untested."}, "notes": ["The surface stress is rough: in our test on one face of a metal, it went from 0.8 to 1.9 N/m with the mesh and the thickness.", "The cut breaks 24.0 Ca–Au (3.19 to 3.23 Å), 4.0 Au–Au (2.71 Å) and 4.0 Ca–Ca (3.61 Å) bonds per nm², for the two new faces together.", "The slab is bare and stoichiometric. A learned potential (PET-OMat) chose its cut and starting positions, from which r²SCAN relaxed it. A reconstruction may have been missed, and no other thickness was tried.", "The values leave out spin–orbit coupling."], "caution": "The crystal's structure or ground state is in some doubt; see the notes after the results.", "values": {"surface_energy_J_per_m2": 0.76, "work_function_eV": 3.29, "tensile_surface_stress_averaged_over_directions_N_per_m": 0.1, "outer_atoms_move_out_from_slab_middle_A": {"Ca": -0.15, "Au": -0.15}}, "structure": {"cell": {"a": 4.599, "b": 7.076, "c": 8.244}, "sites": [["Ca", "4e", 0, 0.25, 0.0423], ["Au", "8h", 0, 0.04, 0.6608]], "relaxed_in": "r²SCAN", "starting_structure": "a measured one from the Crystallography Open Database", "slab": {"atoms": 18, "thickness_A": 16.1, "surface_cell": {"a": 4.6, "b": 5.9, "gamma": 67.1}}}, "ground_state": {"method": "r²SCAN", "program": "dft", "energy_above_hull_meV_per_atom": 0, "magnetic_order": "none"}, "notes_on_the_results": {"notes": ["Another cut of this face gives 0.73 J/m².", "The remaining notes are on the crystal's structure and ground state.", "Learned potentials relaxed some other structures of this formula and put them higher, and DFT didn't calculate them, so one may still be lower."]}, "run_times": {"this_property": ["The learned potential PET-OMat, first guess at the structure, which DFT may not use (6 atoms): 11 s on 4 vCPUs (AMD EPYC).", "The learned potential PET-OMat, screening and relaxations of candidate slabs, 4 runs (at most 112 atoms): from 42 s (1 face) to 2.6 min (12 faces) on 16 vCPUs (AMD EPYC), summing to 4.9 min.", "r²SCAN relaxation in a fixed cell, 6 runs (cell with vacuum, 4 steps): from 26 s (18 atoms, 64 k-points) to 50 s (24 atoms, 48 k-points) on 16 vCPUs (AMD EPYC), summing to 3.6 min.", "r²SCAN single point, 9 runs: from 18 s (6 atoms, 1,536 k-points) to 1.8 min (24 atoms, 96 k-points, cell with vacuum) on 16 vCPUs (AMD EPYC), summing to 6.6 min.", "Together these used 4.1 vCPU-hours.", "These runs were for 6 cuts of its faces together."]}}